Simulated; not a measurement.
{"formula": "CoSbS", "space_group": "Pbca", "property": "band gap", "method": {"name": "HSE06, without phonons or spin–orbit coupling, but for the values that name the coupling", "program": "dft", "known_error": "In our tests on eight compounds of Cr, Fe, Co or Ni without moments, HSE06's gap was always wider than the measured one, by 0.5 to 2.3 eV, about as much as it lay above plain r²SCAN's."}, "notes": ["If this gap lies between the filled and the empty d levels of Co, HSE06 may overstate it, since in pyrite it sets such levels over 1 eV farther apart than GW does (Zhang and Jiang, 2021, Front. Chem. 9, 747972).", "HSE06's band edges were sought on its k-mesh, at points where the ground state's bands lie at or near their edges, and where its own levels pointed to a narrower gap. So a place that symmetry doesn't fix is usually taken from those bands, and is only rough.", "The change that spin–orbit coupling makes to the gap is from HSE06 made self-consistent with it.", "Coordinates of k are in the reciprocal axes of the conventional cell."], "structure": {"cell": {"a": 5.822, "b": 5.947, "c": 11.643}, "sites": [["Co", "8c", 0.0138, 0.166, 0.1155], ["Sb", "8c", 0.1195, 0.0499, 0.3201], ["S", "8c", 0.1319, 0.6883, 0.5652]], "relaxed_in": "r²SCAN", "starting_structure": "a measured one from the Crystallography Open Database"}, "values": {"band_gap_eV": 1.31, "gap_type": "indirect", "valence_top_at": "near k = (0, 0, 0.39)", "conduction_bottom_at": "Γ", "least_direct_gap_eV": 1.34, "least_direct_gap_at": "near k = (0, 0, 0.33)", "band_gap_with_spin_orbit_eV": 1.32, "gap_type_with_spin_orbit": "indirect, but nearly direct", "least_direct_gap_with_spin_orbit_eV": 1.34}, "measured": ["The measured band gap is about 0.62 eV, below 200 K, from the optical absorption edge, on a single crystal, taken here to be of the form with space group Pbca (Yang et al., Physical Review B, 2021).", "The measured optical gap is about 0.62 eV, below 200 K, by extrapolating the optical absorption edge, on a single crystal, taken here to be of the form with space group Pbca (Yang et al., Physical Review B, 2021).", "A measured gap includes the effects of vibrations and of spin–orbit coupling, which usually narrow it, and an optical one is lower again by the exciton's binding. Where the gap is indirect, a value that isn't said to be direct or indirect may be the lowest direct gap.", "A measured optical gap includes the effect of vibrations, which usually narrow it, by as much as 1 eV in the widest gaps. The exciton's binding lowers it too, and only some calculations include that. It can lie above a calculated one where the gap is indirect or forbidden, or where it is read from a Tauc plot, which depends on the kind of transition that is assumed.", "Measured: band gap 0.69 eV (polycrystal, Arrhenius slope of the intrinsic resistivity above 700 K).", "Measured: band gap 0.69 eV (thermal gap from high-temperature resistivity, Arrhenius fit of resistivity)."], "ground_state": {"method": "r²SCAN", "program": "dft", "energy_above_hull_meV_per_atom": 0, "band_gap_eV": 0.64, "band_gap_with_spin_orbit_eV": 0.65, "magnetic_order": "none"}, "notes_on_the_results": {"notes": ["At their nearest, the two edges' k-points lie 0.21 Å⁻¹ apart."]}, "run_times": {"this_property": ["HSE06 single point with band energies (24 atoms, 75 k-points, bands at 11 k-points): 66 s on 32 vCPUs (AMD EPYC).", "HSE06 single point with band energies (24 atoms, 8 k-points, bands at 2 k-points): 22 s on 16 vCPUs (AMD EPYC).", "HSE06+SOC single point with band energies (24 atoms, 8 k-points, bands at 2 k-points): 2.0 min on 32 vCPUs (AMD EPYC).", "Together these used 1.8 vCPU-hours."]}}